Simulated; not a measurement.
{"formula": "AgSbF6", "space_group": "Ia-3", "property": "vacancy", "of": {"defect": "Sb vacancy", "charge": 0}, "method": {"name": "r²SCAN supercell, relaxed in a fixed cell", "program": "dft", "known_error": "In 25 pure metals the vacancy's energy was 0.3 eV from the measured one on average and up to 1.1 eV off, and five vacancies other than O's in compounds with a gap were 0.2 to 1.1 eV too low; no alloy or metallic compound was checked, and of magnetic compounds only two oxides, whose O vacancies were 0.3 and 0.9 eV too high."}, "notes": ["It is in a supercell of 128 atoms that repeats every 13.7 Å.", "In the compound the chemical potential of Sb is at most its element's, and wherever it is lower, the vacancy costs less by as much.", "Only the neutral defect was calculated, though in a crystal with a gap a charged one may cost less.", "The values leave out spin–orbit coupling.", "The remaining notes are on the crystal's structure and ground state.", "r²SCAN puts Cu's and Ag's filled d levels too high, so such a compound's gap is typically 1 to 2 eV too narrow, and can close.", "With spin–orbit coupling a gap in r²SCAN is usually too narrow, so it needn't be nearer the real one than the gap without."], "caution": "Some of these results are doubtful; see the notes after them.", "structure": {"cell": {"a": 9.72}, "sites": [["Ag", "8a", 0, 0, 0], ["Sb", "8b", 0.25, 0.25, 0.25], ["F", "48e", 0.1039, 0.1361, 0.3118]], "relaxed_in": "r²SCAN", "starting_structure": "a measured one from the Crystallography Open Database"}, "values": {"formation_energy_with_its_atom_put_in_its_element_eV": 10.84, "the_same_with_no_atom_moved_eV": 18.63, "element_as": "rhombohedral Sb (space group R-3m)", "change_of_net_moment_muB": 1.0}, "ground_state": {"method": "r²SCAN", "program": "dft", "energy_above_hull_meV_per_atom": 0, "magnetic_order": "none"}, "notes_on_the_results": {"notes": ["Relaxing moves the nearest atoms: 6 F by between 0.40 Å inwards and 0.73 Å outwards. The distances that shorten by 0.4 Å or more, to under 3.6 Å, are 6 Ag–F from 3.46 to 1.99 Å, 1 Ag–Ag from 8.42 to 3.42 Å, 2 Ag–F from 5.54 to 2.48 Å, 2 Ag–Sb from 4.21 to 3.57 Å, 2 Ag–F from 3.46 to 2.75 Å, 2 Ag–F from 4.77 to 2.91 Å and 11 more, which may include new bonds. Further out, 4 Ag move by 0.8 to 2.7 Å.", "The crystal's gap in r²SCAN is 2.26 eV, and the vacancy leaves 4.0 empty states in it, about 0.7 eV above the valence band, and 1.0 holes in the valence band or near it. Electrons or holes crowd the band of so small a cell, and an estimate of that, 0.03 eV, has been taken off the energy.", "Many real oxides, nitrides and halides trap a hole on one or two anions beside a cation's vacancy, and a functional without exact exchange tends to spread it. So such a vacancy's empty levels may lie much deeper in the gap, and nothing here shows that it is a shallow acceptor.", "A learned potential (PET-OMat) gave DFT its first guess. It also pushed the atoms around this vacancy to look for other minima, and the lowest that it reached in that way led DFT to a higher form. Six further starting structures for DFT had a new bond or two between the vacancy's anions, or one anion moved into the empty site. One of the first kind gave the lowest form, though those anions moved apart again. Also relaxed: the same site from a pushed guess, 0.26 eV higher (its largest move is Ag's 2.66 Å and its shortest new contact is Ag–F at 1.96 Å); the same site from a starting structure with bonded anions, 0.38 eV higher (its largest move is Ag's 2.67 Å and its shortest new contact is Ag–F at 1.97 Å); the same site from the undistorted crystal, 0.51 eV higher (its largest move is Ag's 2.03 Å and its shortest new contact is Ag–F at 2.09 Å); the same site from a starting structure with bonded anions, 3.10 eV higher.", "The remaining notes are on the crystal's structure and ground state.", "Learned potentials relaxed some other structures of this formula and put them higher, and DFT didn't calculate them, so one may still be lower.", "The ground state's band edges weren't searched for again with spin–orbit coupling, so its gap with that may be too wide."]}, "run_times": {"this_property": ["The learned potential PET-OMat, relaxations of a supercell with a vacancy (127 atoms, 1 defect position): 4.2 min on 16 vCPUs (Intel Xeon).", "r²SCAN relaxation in a fixed cell, 17 runs (4 k-points): from 53 s (128 atoms, 7 steps) to 6.9 min (127 atoms, 21 steps) on 16 vCPUs, summing to 55 min.", "r²SCAN single point, 21 runs (127 atoms): from 27 s (4 k-points) to 3.2 min (4 k-points, spin-polarised) on 16 vCPUs, summing to 37 min.", "r²SCAN single point, 2 runs (32 atoms): 19 s (32 k-points) and 20 s (16 k-points) on 4 vCPUs (Intel Xeon).", "Together these used 26 vCPU-hours.", "Its runs, timed or not, include those on the perfect crystal, but not any shared ones behind its element's energy."]}}